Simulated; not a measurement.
{"formula": "SrCo3(PO4)3", "space_group": "Imma", "property": "orbital make-up of the electronic states", "method": {"name": "r²SCAN+U (U = 2.3 eV on Co), with Löwdin's projections of the states", "program": "our DFT code", "known_error": "In our tests on eleven compounds of Cr to Ni, VASP's U, which acts on other orbitals than our DFT code's, gave the d states 1 to 9 points more of the valence edge, in one made the lowest empty state another band's, and moved the d states' centre up by up to 0.4 eV and the anion's p down by up to 0.6 in the five where those were compared, while another choice of orbitals often changes a share by 10 to 60% of itself."}, "notes": ["Our DFT code projects the states on free atoms' orbitals, made orthogonal by Löwdin's method, and our own script averages over energy, so counts and shares are approximate.", "A shell's centre is the mean energy of the middle 80% of its filled states, over all its element's atoms, and its marks are the means around their 10% and 90% points. Its count includes its share of the bonds, so a formally empty shell has one too.", "What a shell has below the lowest energy that is counted, as in the 2s bands of N, O and F, is left out, so its count can be short.", "Energies are from the valence-band top, and states are counted down to −12 eV. A shell may have gaps between its marks, so its centre is a mean and needn't be a level. Weight in a distant band can pull a mark far out, and the centre too.", "The U lowers the filled states of the shell that it acts on and raises the empty ones, so these figures depend on its size.", "The shares of the highest filled and the lowest empty state are means over any states that are degenerate with them. Those within 0.3 eV can differ, since a flatter band nearby can outweigh that state.", "The rest of the states lies in shells that aren't named, such as most elements' outer s, or in no orbital, as between the atoms. Most metals' empty p shells aren't projected on, so their neighbours' counts and shares take in part of that weight.", "The empty d shell of Sr is projected on for the shares, and not for the counts.", "The d shell of Sr is wide enough to take in part of the neighbours' states, so its weight in the filled states can be too high.", "The remaining notes are on the crystal's structure and ground state.", "In our tests on oxides, the gap in r²SCAN with a U missed measured ones by 0.5 eV on average, and was about as often too wide as too narrow.", "r²SCAN+U can choose the wrong magnetic order, or give one to a crystal that really has none."], "caution": "The crystal's structure or ground state is in some doubt; see the notes after the results.", "structure": {"cell": {"a": 10.361, "b": 13.278, "c": 6.549}, "sites": [["Sr", "4e", 0, 0.25, 0.4054], ["Co", "4a", 0, 0, 0], ["Co", "8g", 0.25, 0.6328, 0.25], ["P", "4e", 0, 0.25, 0.914], ["P", "8g", 0.25, 0.072, 0.25], ["O", "8h", 0, 0.1564, 0.0501], ["O", "8i", 0.1177, 0.25, 0.7676], ["O", "16j", 0.1385, 0.0052, 0.798], ["O", "16j", 0.209, 0.1354, 0.4322]], "relaxed_in": "r²SCAN+U (U = 2.3 eV on Co)", "starting_structure": "a guess, made by putting other elements into another crystal's structure, and relaxing or resizing it with learned potentials"}, "values": {"filled_shells": {"Co 3d": {"electrons_per_atom": 7.0, "centre_eV": -3.39, "lower_mark_eV": -7.1, "upper_mark_eV": -0.6}, "P 3p": {"electrons_per_atom": 1.0, "centre_eV": -5.95, "lower_mark_eV": -7.4, "upper_mark_eV": -3.1}, "O 2p": {"electrons_per_atom": 5.1, "centre_eV": -3.82, "lower_mark_eV": -7.3, "upper_mark_eV": -1.3}}, "shares_within_0.3_eV_of_the_valence_band_top_percent": {"Co 3d": 62, "O 2p": 37, "the rest": 1}, "shares_within_0.3_eV_of_the_conduction_band_bottom_percent": {"Co 3d": 80, "O 2p": 18, "the rest": 1}, "shares_of_the_highest_filled_state_percent": {"Co 3d": 57, "O 2p": 42, "the rest": 1}, "shares_of_the_lowest_empty_state_percent": {"Co 3d": 86, "O 2p": 11, "P 3p": 1, "the rest": 2}}, "ground_state": {"method": "r²SCAN+U", "program": "our DFT code", "energy_above_hull_meV_per_atom": 0, "magnetic_order": "antiferromagnetic", "kind_of_order_is_decided_in_this_method": false}, "notes_on_the_results": {"notes": ["The remaining notes are on the crystal's structure and ground state.", "The electrons with a U may settle in several states, and this is the lowest that a search found in this cell."]}, "run_times": {"this_property": ["Our DFT code, r²SCAN+U single point with density of states, 2 runs (76 atoms, 45 k-points, 270-point k-mesh for the density of states, spin-polarised): 6.6 to 8.2 min each on 16 vCPUs (AMD EPYC).", "Of these, the runs added for the analysis of the shells (methods run: r²SCAN+U) used 1.8 vCPU-hours.", "Of these, the runs added for the analysis of the band edges (methods run: r²SCAN+U) used 2.2 vCPU-hours.", "A calculation may also rest on runs that weren't added for it."]}}